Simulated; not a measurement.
{"formula": "Eu2Si2O7", "space_group": "P2_1/c", "property": "magnetic ground state among collinear orders", "method": {"name": "r²SCAN", "program": "dft", "known_error": "On compounds whose moments are Eu's in our tests, it told rightly whether a magnet has a net moment or is an antiferromagnet in 40 of 65, gave a net moment to 25 of the 51 antiferromagnets, and gave moments to all 6 that have no magnetic order. Its competing phases and elements may have used any of our builds. Put on one zero, their energies agreed within 0.13 meV per atom in nine of ten, but about one magnetic run in fifty ended in another state."}, "notes": ["The moments are spins alone, and a site's is that within a sphere whose radius is about 0.4 of its atom's shortest bond.", "A label such as Eu1 counts that element's sites, in the structure's order.", "The measured crystal that matches it was made under high pressure, and may be only metastable at normal pressure.", "A real form can lie above another if it is made at high pressure or temperature. DFT can also misrank two forms, as r²SCAN puts rutile above anatase, and hcp Co above bcc.", "r²SCAN puts Eu's filled 4f levels too high, which narrows the gap of a compound of divalent Eu or closes it, and its volume can be 5% too small. It also binds trivalent Eu too weakly, by about 0.6 eV for each Eu atom beyond its usual error, in our test against measurement.", "Beside the open 4f shell of trivalent Ce, Eu or Yb, the gap in r²SCAN usually opens at the 4f levels, and was 4 to 8 times too narrow in our tests on five oxides."], "caution": "Some of these results are doubtful; see the notes after them.", "values": {"magnetic_order": "ferromagnetic", "kind_of_order_is_decided_in_this_method": true, "net_moment_μB_per_formula_unit": 12.0, "magnetisation_T": 1.05, "site_moments_μB": {"Eu1": 5.95, "Eu2": 6.01, "O1": -0.03, "O2": -0.04, "O3": -0.04, "O4": -0.04, "O5": -0.06, "O6": -0.04}, "list_of_orders": [{"order": "parallel spins", "energy_meV_per_magnetic_atom": 0}, {"order": "spins opposed in 1/4 of the Eu1–Eu2 pairs at 3.79 Å, half of the Eu1–Eu1 pairs at 3.91 Å, 1/4 of the Eu1–Eu2 pairs at 3.91 Å and 1/4 at 4.53 Å", "energy_meV_per_magnetic_atom": 1.7}, {"order": "spins opposed in 1/4 of the Eu1–Eu2 pairs at 3.79 Å, none of the Eu1–Eu1 pairs at 3.91 Å, 1/4 of the Eu1–Eu2 pairs at 3.91 Å and 1/4 at 4.53 Å", "energy_meV_per_magnetic_atom": 2.0}, {"order": "spins opposed in all of the Eu1–Eu2 pairs at 3.79 Å, all of the Eu1–Eu1 pairs at 3.91 Å, all of the Eu1–Eu2 pairs at 3.91 Å and all at 4.53 Å", "energy_meV_per_magnetic_atom": 3.7}]}, "structure": {"cell": {"a": 6.585, "b": 6.697, "c": 12.731, "beta": 108.81}, "sites": [["Eu", "4e", 0.0294, 0.106, 0.3624], ["Eu", "4e", 0.3539, 0.175, 0.156], ["Si", "4e", 0.2066, 0.5776, 0.3922], ["Si", "4e", 0.3989, 0.6719, 0.0865], ["O", "4e", 0.0009, 0.7225, 0.3346], ["O", "4e", 0.1578, 0.1069, 0.961], ["O", "4e", 0.2247, 0.0109, 0.5511], ["O", "4e", 0.2956, 0.5095, 0.293], ["O", "4e", 0.3027, 0.6751, 0.6571], ["O", "4e", 0.3705, 0.0853, 0.3417], ["O", "4e", 0.405, 0.7156, 0.4725]], "relaxed_in": "r²SCAN", "starting_structure": "a measured one from the Crystallography Open Database"}, "ground_state": {"method": "r²SCAN", "program": "dft", "energy_above_hull_meV_per_atom": 17}, "notes_on_the_results": {"notes": ["By their coarse meshes of k-points, the list's energies can be several meV off.", "Another structure of this formula, one from the Materials Project in space group Pnma, lies 9 meV per atom below the crystal.", "Its Eu has a moment of about 6 μB, which marks it as trivalent, or nearly so. The real trivalent ion has no moment in its ground state, since its orbital moment, which is left out here, cancels its spin. r²SCAN also puts its one empty majority-spin 4f level at or just above the Fermi level, which closes any real gap or makes it far too narrow.", "This is the lowest state found from 52 collinear starts. The list's distances and energies, per Eu, are from rougher runs with fewer k-points, on the structure relaxed from parallel spins. With the full k-points, and relaxed only where that promised a gain, the best other state lies 1.7 meV per Eu higher. The list leaves out further states, from +2.1 up."]}}